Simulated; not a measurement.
{"formula": "TlBiSe2", "space_group": "R-3m", "property": "effective masses", "method": {"name": "r²SCAN+rVV10 without spin–orbit coupling or phonons, as the bare bands' conductivity masses, averaged over each edge's carriers at 300 K", "program": "The DFT code and BoltzTraP2 26.3.1", "known_error": "In our tests on two lead chalcogenides, of whose gaps spin–orbit coupling takes much, masses without it were about four times the measured ones or more."}, "notes": ["A carrier's mass is the harmonic mean over directions.", "The distance to the next band is the least at one k-point, among the states within 0.1 eV of the edge.", "A density-of-states mass gives the effective density of states at 300 K, and can lie under the conductivity mass where a band isn't parabolic.", "The remaining notes are on the crystal's structure and ground state.", "The ground state's two gaps alone don't show whether spin–orbit coupling has inverted the bands.", "Without spin–orbit coupling, the gap in r²SCAN+rVV10 of a compound of Pb, Bi or Po can be far wider than the real one, as it is in PbTe and Bi₂Te₃.", "With spin–orbit coupling a gap in r²SCAN+rVV10 is usually too narrow, unless the bands are inverted, so it needn't be nearer the real one than the gap without."], "caution": "Some of these results are doubtful; see the notes after them.", "structure": {"cell": {"a": 4.248, "c": 22.634}, "sites": [["Tl", "3a", 0, 0, 0], ["Bi", "3b", 0, 0, 0.5], ["Se", "6c", 0, 0, 0.2396]], "relaxed_in": "r²SCAN+rVV10", "starting_structure": "a calculated one from the Materials Project"}, "values": {"electron_mass_mₑ": 0.15, "electron_masses_by_direction_mₑ": {"in the ab plane": 0.14, "along c": 0.16}, "electron_density_of_states_mass_mₑ": 0.13, "effective_density_of_conduction_states_at_300_K_per_cm3": 1.2e+18, "conduction_bottom_at": "Γ", "distance_to_the_next_conduction_band_eV": 1.28, "hole_mass_mₑ": 0.18, "hole_masses_by_direction_mₑ": {"in the ab plane": 0.17, "along c": 0.19}, "hole_density_of_states_mass_mₑ": 0.16, "effective_density_of_valence_states_at_300_K_per_cm3": 1.6e+18, "valence_top_at": "Γ", "distance_to_the_next_valence_band_eV": 1.45}, "ground_state": {"method": "r²SCAN+rVV10", "program": "dft", "energy_above_hull_meV_per_atom": 0, "magnetic_order": "none"}, "notes_on_the_results": {"notes": ["Spin–orbit coupling, which is left out, takes much of HSE06's gap, so the real masses may be far from these, and even several times lighter.", "Spin–orbit coupling may invert these bands, which would make these masses false."]}, "run_times": {"this_property": ["r²SCAN+rVV10 single point with band energies, 4 runs (4 atoms, 242 k-points): from 8 s (bands at 58 k-points) to 12 s (bands at 168 k-points) on 4 vCPUs (AMD EPYC), summing to 39 s.", "r²SCAN+rVV10 single point with band energies, 2 runs (4 atoms, 242 k-points, bands at 320 k-points): 6 to 8 s each on 16 vCPUs (AMD EPYC).", "BoltzTraP2, band interpolation and Boltzmann transport (4 atoms, 2 bands, 421 irreducible k-points): 25 s on 4 vCPUs (AMD EPYC).", "Together these used 8.0 vCPU-minutes."]}}